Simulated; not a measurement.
{"formula": "InGa3O6", "space_group": "P-1", "property": "core-level shift in X-ray photoemission", "of": {"line": "O 1s", "reference": "IrO₂, in space group 136"}, "method": {"name": "r²SCAN without spin–orbit coupling, with a core electron taken out of one atom in a supercell of 80 atoms, and the valence electrons relaxed (ΔSCF). Our own script subtracts the reference crystal's result", "program": "VASP 6.6.1, with our DFT code and pydefect 0.10.1 for a charged supercell's images", "known_error": "In our tests on 16 lines of oxides with a gap, 11 shifts were 0.4 to 1.5 eV above the measured ones, by 1.1 on average, and the others, which were Ti's and those of the narrow-gap Bi₂O₂Se, were up to 0.8 below them."}, "notes": ["The hole leaves the supercell charged. The screening part includes a correction of +0.55 eV for its periodic images, with the electrons' permittivity of 3.7 to 3.9 that our DFT code gives in r²SCAN.", "Counted from the valence band's top, as the known error's measurements of such crystals are too, a shift tells as much of that top as of the atom's charge. Counted from the Fermi level, as most spectra are, the line would lie higher by up to that top's real distance from the conduction band. The top is r²SCAN's, whose error differs between kinds of state, so a small shift between two crystals with unlike tops may be the functional's.", "The sites of O are numbered as the structure lists them, and a value without a site is the mean over its atoms.", "A positive shift is a higher binding energy than the reference's. The initial-state part is from the level's depth in the ground state, and the screening part is positive where the hole is screened less well than in the reference. Satellites, vibrations and surfaces are left out.", "The level's depth is from the crystal's own cell, and the screening part from two runs of the supercell with the same settings, with the hole and without. There the hole's atom is a species of its own, and the others may have softer PAW files.", "The reference was calculated at its measured structure.", "The remaining notes are on the crystal's structure and ground state.", "The gap in r²SCAN is typically 20 to 30% too narrow, by our tests."], "structure": {"cell": {"a": 6.289, "b": 6.498, "c": 6.677, "alpha": 72, "beta": 61.95, "gamma": 75.79}, "sites": [["In", "2i", 0.0768, 0.3118, 0.195], ["Ga", "2i", 0.1081, 0.1729, 0.7089], ["Ga", "2i", 0.4052, 0.8117, 0.2941], ["Ga", "2i", 0.4222, 0.6883, 0.8169], ["O", "2i", 0.0628, 0.6664, 0.0614], ["O", "2i", 0.1295, 0.9665, 0.2635], ["O", "2i", 0.2392, 0.3233, 0.4042], ["O", "2i", 0.3013, 0.6778, 0.6035], ["O", "2i", 0.3683, 0.0101, 0.7688], ["O", "2i", 0.4555, 0.3527, 0.9321]], "relaxed_in": "r²SCAN", "starting_structure": "an ordered model of a disordered alloy, made by putting other elements into a structure from the Materials Project or the Crystallography Open Database and relaxing it with the learned potential PET-OMat"}, "values": {"binding_energy_from_the_valence_band_top_eV": 528.45, "binding_energy_shift_eV": -1.55, "initial_state_part_eV": -3.31, "screening_part_eV": 1.76, "binding_energy_from_the_valence_band_top_by_site_eV": {"O1": 528.53, "O2": 528.53, "O3": 528.21, "O4": 528.2, "O5": 528.63, "O6": 528.59}, "binding_energy_shift_by_site_eV": {"O1": -1.47, "O2": -1.47, "O3": -1.79, "O4": -1.8, "O5": -1.37, "O6": -1.41}, "initial_state_part_by_site_eV": {"O1": -3.12, "O2": -3.35, "O3": -3.55, "O4": -3.57, "O5": -3.22, "O6": -3.07}, "screening_part_by_site_eV": {"O1": 1.65, "O2": 1.88, "O3": 1.76, "O4": 1.77, "O5": 1.85, "O6": 1.66}, "counted_from": "the valence band's top", "reference_counted_from": "the Fermi level"}, "ground_state": {"method": "r²SCAN", "program": "our DFT code", "energy_above_hull_meV_per_atom": 12, "magnetic_order": "none"}, "run_times": {"this_property": ["Our DFT code, r²SCAN DFPT permittivity and Born charges with their ground state (20 atoms, 100 k-points, further k-points of its own for the field's response): 68 s on 16 vCPUs (AMD EPYC).", "pydefect, image-charge correction: 2 s on 4 vCPUs (Intel Xeon).", "Its runs, timed or not, include those on its reference."]}}